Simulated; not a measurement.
{"series": "Knocking atoms off Si(100)-(2×1), with one H on each dimer atom, then modified (H replaced by Cl: 2 in the cell, or 1.7 per nm²), along the normal", "what_changes": "the kicked atoms", "about": "These values are gathered from the members' own records, and the series may have further members that aren't given here. A pair of members is compared in the methods that have both. The methods disagree on it if two put it in opposite orders, each by more than any stated margin, and it's otherwise too close to tell if one is within that margin. Signs are counted likewise. A percentage is null where the mean size is within the margin. Agreement between methods doesn't show that they're right.", "quantities": [{"quantity": "the least kick that takes it off, in eV", "methods_and_checks": ["Molecular dynamics in r²SCAN in VASP, on few k-points, with each threshold found to within 3%. Where surfaces are compared, each has one site, chosen for its few bonds to the host, and beside a foreign atom if any is. It needn't be the easiest site. A group's atoms all get the same velocity, and the threshold for a recoil of just one of them could be quite different. A sample was searched again in other functionals. Three thresholds in r²SCAN were checked against electron-beam damage. A threshold's largest part is the energy to free an atom, which was checked by 24 elements' cohesive energies, without zero-point or spin–orbit terms. In r²SCAN those are a mean of 0.36 eV (6%) off, and the differences between elements 0.51 eV (25%), of which 94% have the right sign. The three thresholds meet the marks that were set beforehand, but those differences miss theirs, of 20%, so a comparison between elemental solids is rough."], "members": [{"member": "Cl from atom 74, with 1 bond to Si", "r²SCAN": 4.94}, {"member": "SiCl from atom 69, with 3 bonds to Si", "note": "Its own record lists doubts.", "r²SCAN": 9.89}]}, {"quantity": "the frozen removal energy, in eV", "methods_and_checks": ["In VASP, on few k-points. The energy to take the kicked atoms far away with every atom frozen, theirs and the slab's, as single points on the r²SCAN structure. The slab and the free atoms are each neutral, and each the lowest that a few starting spins led to. The other methods start from r²SCAN's electronic states, and only rVV10 has long-range dispersion. Nothing relaxes, so it's more than a desorption energy. It can't be measured."], "members": [{"member": "Cl from atom 74, with 1 bond to Si", "r²SCAN": 4.14, "r²SCAN+rVV10": 4.24, "PBEsol": 4.4, "RPBE": 3.9, "HSE06": 4.15}, {"member": "SiCl from atom 69, with 3 bonds to Si", "note": "Its own record lists doubts.", "r²SCAN": 6.3, "r²SCAN+rVV10": 6.54, "PBEsol": 6.27, "RPBE": 5.52, "HSE06": 6.37}], "agreement": {"margin": 0.1, "all methods": {"on_each_member's_sign": {"agree": 2, "disagree": 0}, "on_each_pair's_order": {"agree": 1, "disagree": 0}}, "r²SCAN+rVV10 against r²SCAN": {"on_each_member's_sign": {"agree": 2, "disagree": 0}, "on_each_pair's_order": {"agree": 1, "disagree": 0}, "mean_difference": 0.17, "mean_absolute_difference_as_percent_of_the_mean_size": 3.3, "mean_absolute_difference_in_changes_between_members_as_percent_of_their_mean_size": 6.5}, "PBEsol against r²SCAN": {"on_each_member's_sign": {"agree": 2, "disagree": 0}, "on_each_pair's_order": {"agree": 1, "disagree": 0}, "mean_difference": 0.115, "mean_absolute_difference_as_percent_of_the_mean_size": 2.8, "mean_absolute_difference_in_changes_between_members_as_percent_of_their_mean_size": 13.4}, "RPBE against r²SCAN": {"on_each_member's_sign": {"agree": 2, "disagree": 0}, "on_each_pair's_order": {"agree": 1, "disagree": 0}, "mean_difference": -0.51, "mean_absolute_difference_as_percent_of_the_mean_size": 9.8, "mean_absolute_difference_in_changes_between_members_as_percent_of_their_mean_size": 25.0}, "HSE06 against r²SCAN": {"on_each_member's_sign": {"agree": 2, "disagree": 0}, "on_each_pair's_order": {"agree": 1, "disagree": 0}, "mean_difference": 0.04, "mean_absolute_difference_as_percent_of_the_mean_size": 0.8, "mean_absolute_difference_in_changes_between_members_as_percent_of_their_mean_size": 2.8}}}]}